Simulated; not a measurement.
{"formula": "InP", "space_group": "F-43m", "property": "point defect", "of": {"defect": "Be on In's site"}, "method": {"name": "HSE06 supercell at one k-point, with the atoms relaxed from where r²SCAN+rVV10 left them after a search in PBEsol, and corrected for its size, with r²SCAN+rVV10's changes of energy in a larger supercell of 128 atoms", "program": "VASP 6.6.1, with our DFT code for the band gap and the permittivities, and pydefect 0.10.1 for the correction", "known_error": "Only two deep acceptors' levels were checked, which were 0.06 and 0.13 eV deeper than measured; those tests had no larger supercell and no relaxation in the hybrid. This method failed a later check on impurities of many sorts, though it would have passed without the cases in Ge. It missed 11 of 52 measured levels, and we allowed at most a fifth. With each missed one put at a band edge, it was off by 17% of the gap on average, and a guess of mid-gap by 24%. That leaves out 54 more, which it hadn't settled or hadn't been run for. Of the 33 in hosts other than Ge it missed 2, and was off by 9%, against that guess's 24%."}, "notes": ["Charges from +1 to −1 were calculated, in a supercell of 54 atoms whose images lie 12.5 Å apart. There, at one mean-value k-point, away from Γ, VASP relaxed eight defect structures with PBEsol, and then, with r²SCAN+rVV10, the best at each charge that the defect held. A relaxation stops, often at its first step in the second functional, once it is predicted to gain under 4 meV more in the first or 8 meV in the second, and that gain is counted. One that runs out of steps may have up to 50 meV left. The size correction (after Kumagai and Oba) uses a static permittivity of 12.5.", "Only the nearest neighbours are listed, so longer bonds may be left out.", "A shallow level's depth isn't the hybrid's own, since the model takes its mass and permittivity from the study in r²SCAN."], "caution": "Some of these results are doubtful; see the notes after them.", "values": {"host_band_gap_eV": 1.42, "stable_charges": [0, -1], "transition_levels": [{"charges": "0/-1", "above_valence_band_eV": 0.04, "below_conduction_band_eV": 1.37, "kind": "shallow acceptor"}]}, "measured": ["Measured on InP (F-43m): defect level above the valence band 41 meV, or 0.041 eV (for Be, acceptor).", "Measured on InP (F-43m): defect level above the valence band 41 meV, or 0.041 eV (for Be, shallow acceptor).", "Measured on InP (F-43m): defect level above the valence band 41 meV, or 0.041 eV (for Be, acceptor, cation site, photoluminescence).", "Measured on InP (F-43m): defect level above the valence band 0.041 eV (for Be, shallow acceptor)."], "structure": {"cell": {"a": 5.886}, "sites": [["In", "4a", 0, 0, 0], ["P", "4c", 0.25, 0.25, 0.25]], "relaxed_in": "r²SCAN+rVV10", "starting_structure": "a measured one from the Crystallography Open Database"}, "ground_state": {"method": "r²SCAN+rVV10", "program": "our DFT code", "energy_above_hull_meV_per_atom": 0, "magnetic_order": "none"}, "notes_on_the_results": {"notes": ["VASP then relaxed the perfect cell and three of the defect's structures in HSE06, on the same lattice but without dispersion forces. The perfect cell's atoms hardly moved. The valence-band top is the perfect cell's highest level, moved by r²SCAN's step from its k-point to the true top, and the gap of 1.4 eV is HSE06's by our DFT code.", "With r²SCAN+rVV10, VASP also relaxed the states that are stable or nearly so in a larger supercell, of 128 atoms whose images lie 16.6 Å apart, and corrected them likewise. That changed their energies by −0.07 eV at −1. HSE06 wasn't run in that cell, and its energies at those charges are given the same changes.", "As the Fermi level rises through the gap, the defect's charge goes from 0 to −1. (0/−1) is shallow: no deeper state of its hole was found, and a hydrogen-like model with a calculated band mass of 0.52 free-electron masses binds it by roughly 0.045 eV. No positive state was found to be stable in the gap (though the crossing (+1/−1) lies only 0.26 eV inside the valence band).", "Counting from the valence-band top, the study from r²SCAN+rVV10's energies, in the same gap, has (0/−1) shallow, about 0.045 eV from the valence-band top by a hydrogen-like model.", "At a charge of −1, it has 4 P at 2.27 Å, where In had 4 P at 2.55 Å.", "At a charge of +1 it can rearrange, but the best such structure that was found misses being stable by 0.57 eV where it comes nearest: it has 4 P at 2.19 to 2.23 Å, where In had 4 P at 2.55 Å, and lies 0.4 Å off the site, and 2 P atoms have moved 1.0 Å towards the defect's site.", "In HSE06 some of the charge is in a band at a charge of 0, so that state is left out.", "The defect's own relaxation in HSE06 gained 0.02 eV at +1 and 0.01 eV at −1.", "These further numbers aren't settled. A state at a charge of 0 isn't counted, since some of the charge is in a band. If it is counted, then by HSE06's own states, at +1, 0 and −1, (0/−1) lies 0.10 eV above the valence-band top. The energy of so spread a hole depends on the cell. At its one k-point, the perfect crystal's highest filled level lies 0.09 eV below the valence-band top, and the hole gains up to 0.10 eV by exchange with itself.", "The remaining notes are on the crystal's structure and ground state.", "At its size, the gap in r²SCAN+rVV10 is typically 20 to 40% too narrow, by our tests, and can be under half the real one."]}, "run_times": {"this_property": ["Our DFT code, r²SCAN single point, 2 runs (2 atoms): 2 s (6×6×6 k-mesh) and 3 s (9×9×9 k-mesh) on 4 vCPUs (Intel Xeon).", "Our DFT code, r²SCAN single point with band energies, 3 runs (2 atoms): from 4 s (7×7×7 k-mesh, bands at 4 k-points) to 7 s (6×6×6 k-mesh, bands at 45 k-points) on 4 vCPUs, summing to 17 s.", "Our DFT code, HSE06 single point with band energies (2 atoms, 7×7×7 k-mesh, bands at 2 k-points): 11 s on 16 vCPUs (AMD EPYC).", "Our DFT code, r²SCAN DFPT Γ-point phonons, permittivity and Born charges with their ground state (2 atoms, 432 k-points, 2,000-point k-mesh for the density and further k-points of its own for the field's response): 14 s on 4 vCPUs (AMD EPYC).", "pydefect, finite-size charge corrections, 10 runs: 2 to 3 s each on 4 vCPUs (Intel Xeon), summing to 23 s.", "Its runs, timed or not, include those on the perfect crystal, and the semilocal search for the defect's structures."]}}